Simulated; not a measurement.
{"formula": "KSCN", "space_group": "Pbcm", "property": "infrared spectrum", "method": {"name": "r²SCAN, from the harmonic vibrations at Γ and the Born charges", "program": "dft", "known_error": "In our tests of r²SCAN on 200 measured infrared and Raman lines of 41 crystals, half of the frequencies were within 1.6% and nine in ten within 7%, soft ones worst, but no intensity was compared with a measurement."}, "notes": ["By symmetry, the optical modes are 7Ag + 8B1g + 5B2g + 4B3g, seen in Raman spectra alone; 4B1u + 7B2u + 6B3u, seen in infrared spectra alone; and 4Au, seen in neither.", "Only a few kinds of bond are examined in naming a mode's motion, so it may also stretch others.", "The lines are at their harmonic, transverse frequencies. Stability away from Γ wasn't calculated. Intensities are areas, averaged over directions and for a mole of the formula as it's written. A relative one has the largest as 100, and is null where symmetry forbids the line. Brackets give the direction of the field that is absorbed. Only the main shares of the kinetic energy are given.", "The remaining notes are on the crystal's structure and ground state.", "The gap in r²SCAN is typically 20 to 30% too narrow, by our tests."], "caution": "Some of these results are doubtful; see the notes after them.", "structure": {"cell": {"a": 6.696, "b": 6.665, "c": 7.517}, "sites": [["K", "4c", 0.1967, 0.25, 0], ["C", "4d", 0.2313, 0.7102, 0.25], ["N", "4d", 0.1104, 0.5813, 0.25], ["S", "4d", 0.3975, 0.8887, 0.25]], "relaxed_in": "r²SCAN", "starting_structure": "a calculated one from the Materials Project"}, "values": {"infrared_active_lines": 17, "strongest_line_cm-1": 2074, "its_intensity_km_per_mol": 526, "total_intensity_km_per_mol": 1208, "highest_polar_longitudinal_frequency_cm-1": 2099, "lines": [{"frequency_cm-1": 67, "symmetry": "B2g", "relative_intensity": null, "raman_active": true, "kinetic_energy": "S 73%, K 19%", "motion": "shifts SCN groups"}, {"frequency_cm-1": 71, "symmetry": "B3g", "relative_intensity": null, "raman_active": true, "kinetic_energy": "K 57%, S 39%"}, {"frequency_cm-1": 75, "symmetry": "Au", "relative_intensity": null, "raman_active": false, "kinetic_energy": "K 73%"}, {"frequency_cm-1": 78, "symmetry": "B1u (∥ c)", "relative_intensity": 0, "raman_active": false, "kinetic_energy": "K 68%, S 20%"}, {"frequency_cm-1": 78, "symmetry": "B1g", "relative_intensity": null, "raman_active": true, "kinetic_energy": "S 56%, N 23%, C 20%", "motion": "shifts SCN groups"}, {"frequency_cm-1": 82, "symmetry": "Ag", "relative_intensity": null, "raman_active": true, "kinetic_energy": "S 51%, N 22%, C 19%", "motion": "shifts SCN groups"}, {"frequency_cm-1": 91, "symmetry": "B2g", "relative_intensity": null, "raman_active": true, "kinetic_energy": "K 95%"}, {"frequency_cm-1": 95, "symmetry": "Au", "relative_intensity": null, "raman_active": false, "kinetic_energy": "S 67%, K 18%", "motion": "shifts SCN groups"}, {"frequency_cm-1": 98, "symmetry": "B2g", "relative_intensity": null, "raman_active": true, "kinetic_energy": "K 59%, N 25%"}, {"frequency_cm-1": 99, "symmetry": "Ag", "relative_intensity": null, "raman_active": true, "kinetic_energy": "K 86%"}, {"frequency_cm-1": 102, "symmetry": "B1g", "relative_intensity": null, "raman_active": true, "kinetic_energy": "K 71%, S 20%"}, {"frequency_cm-1": 104, "symmetry": "B1u (∥ c)", "relative_intensity": 2, "raman_active": false, "kinetic_energy": "K 52%, S 42%"}, {"frequency_cm-1": 108, "symmetry": "B3u (∥ a)", "relative_intensity": 10, "raman_active": false, "kinetic_energy": "K 45%, S 31%"}, {"frequency_cm-1": 108, "symmetry": "Au", "relative_intensity": null, "raman_active": false, "kinetic_energy": "N 62%, S 21%", "motion": "turns SCN groups"}, {"frequency_cm-1": 110, "symmetry": "B3g", "relative_intensity": null, "raman_active": true, "kinetic_energy": "S 56%, K 36%"}, {"frequency_cm-1": 112, "symmetry": "B2u (∥ b)", "relative_intensity": 7, "raman_active": false, "kinetic_energy": "S 41%, K 31%, N 17%", "motion": "shifts SCN groups"}, {"frequency_cm-1": 114, "symmetry": "B1g", "relative_intensity": null, "raman_active": true, "kinetic_energy": "K 66%, S 18%"}, {"frequency_cm-1": 127, "symmetry": "Ag", "relative_intensity": null, "raman_active": true, "kinetic_energy": "S 86%", "motion": "turns SCN groups"}, {"frequency_cm-1": 127, "symmetry": "B2u (∥ b)", "relative_intensity": 3, "raman_active": false, "kinetic_energy": "S 60%, K 24%, N 16%", "motion": "turns SCN groups"}, {"frequency_cm-1": 129, "symmetry": "B1u (∥ c)", "relative_intensity": 10, "raman_active": false, "kinetic_energy": "N 47%, K 39%"}, {"frequency_cm-1": 133, "symmetry": "B2g", "relative_intensity": null, "raman_active": true, "kinetic_energy": "N 50%, K 28%", "motion": "turns SCN groups"}, {"frequency_cm-1": 138, "symmetry": "B3u (∥ a)", "relative_intensity": 2, "raman_active": false, "kinetic_energy": "S 74%", "motion": "shifts SCN groups"}, {"frequency_cm-1": 142, "symmetry": "B3g", "relative_intensity": null, "raman_active": true, "kinetic_energy": "N 73%, C 20%", "motion": "turns SCN groups"}, {"frequency_cm-1": 144, "symmetry": "B1g", "relative_intensity": null, "raman_active": true, "kinetic_energy": "S 46%, K 38%", "motion": "shifts SCN groups"}, {"frequency_cm-1": 151, "symmetry": "B2u (∥ b)", "relative_intensity": 4, "raman_active": false, "kinetic_energy": "N 54%, K 21%, C 18%"}, {"frequency_cm-1": 152, "symmetry": "Ag", "relative_intensity": null, "raman_active": true, "kinetic_energy": "N 65%, C 18%"}, {"frequency_cm-1": 158, "symmetry": "B2u (∥ b)", "relative_intensity": 0, "raman_active": false, "kinetic_energy": "K 84%"}, {"frequency_cm-1": 166, "symmetry": "B1g", "relative_intensity": null, "raman_active": true, "kinetic_energy": "N 54%, K 24%", "motion": "turns SCN groups"}, {"frequency_cm-1": 174, "symmetry": "B3u (∥ a)", "relative_intensity": 2, "raman_active": false, "kinetic_energy": "N 69%, C 15%", "motion": "turns SCN groups"}, {"frequency_cm-1": 490, "symmetry": "B1u (∥ c)", "relative_intensity": 0, "raman_active": false, "kinetic_energy": "C 73%, N 21%", "motion": "bends SCN groups"}, {"frequency_cm-1": 496, "symmetry": "B2g", "relative_intensity": null, "raman_active": true, "kinetic_energy": "C 73%, N 22%", "motion": "bends SCN groups"}, {"frequency_cm-1": 498, "symmetry": "Au", "relative_intensity": null, "raman_active": false, "kinetic_energy": "C 73%, N 21%", "motion": "bends SCN groups"}, {"frequency_cm-1": 498, "symmetry": "B3g", "relative_intensity": null, "raman_active": true, "kinetic_energy": "C 73%, N 22%", "motion": "bends SCN groups"}, {"frequency_cm-1": 505, "symmetry": "B2u (∥ b)", "relative_intensity": 0, "raman_active": false, "kinetic_energy": "C 75%, N 18%", "motion": "bends SCN groups"}, {"frequency_cm-1": 505, "symmetry": "Ag", "relative_intensity": null, "raman_active": true, "kinetic_energy": "C 75%, N 18%", "motion": "bends SCN groups"}, {"frequency_cm-1": 505, "symmetry": "B1g", "relative_intensity": null, "raman_active": true, "kinetic_energy": "C 74%, N 22%", "motion": "bends SCN groups"}, {"frequency_cm-1": 507, "symmetry": "B3u (∥ a)", "relative_intensity": 2, "raman_active": false, "kinetic_energy": "C 73%, N 23%", "motion": "bends SCN groups"}, {"frequency_cm-1": 792, "symmetry": "B2u (∥ b)", "relative_intensity": 1, "raman_active": false, "kinetic_energy": "S 43%, N 38%, C 19%", "motion": "stretches C–S"}, {"frequency_cm-1": 793, "symmetry": "Ag", "relative_intensity": null, "raman_active": true, "kinetic_energy": "S 44%, N 38%, C 19%", "motion": "stretches C–S"}, {"frequency_cm-1": 793, "symmetry": "B3u (∥ a)", "relative_intensity": 1, "raman_active": false, "kinetic_energy": "S 43%, N 38%, C 19%", "motion": "stretches C–S"}, {"frequency_cm-1": 794, "symmetry": "B1g", "relative_intensity": null, "raman_active": true, "kinetic_energy": "S 44%, N 38%, C 18%", "motion": "stretches C–S"}, {"frequency_cm-1": 2074, "symmetry": "B2u (∥ b)", "relative_intensity": 100, "raman_active": false, "kinetic_energy": "C 61%, N 38%", "motion": "stretches C–N"}, {"frequency_cm-1": 2075, "symmetry": "B3u (∥ a)", "relative_intensity": 85, "raman_active": false, "kinetic_energy": "C 61%, N 38%", "motion": "stretches C–N"}, {"frequency_cm-1": 2082, "symmetry": "Ag", "relative_intensity": null, "raman_active": true, "kinetic_energy": "C 61%, N 38%", "motion": "stretches C–N"}, {"frequency_cm-1": 2084, "symmetry": "B1g", "relative_intensity": null, "raman_active": true, "kinetic_energy": "C 61%, N 38%", "motion": "stretches C–N"}]}, "ground_state": {"method": "r²SCAN", "program": "dft", "energy_above_hull_meV_per_atom": 34, "magnetic_order": "none"}, "notes_on_the_results": {"notes": ["The second strongest line, at 2075 cm⁻¹, is 85% as strong as the strongest, so a small error could make them change places.", "The Born charges, as means over directions and each element's atoms, are 1.23 for K, 0.82 for C, −1.24 for N and −0.81 for S. A line's dipole needn't follow from the mean Born charges, since their principal values run from −0.12 to 2.65 for C, from −2.33 to −0.63 for N and from −1.44 to −0.41 for S."]}, "run_times": {"this_property": ["r²SCAN DFPT Γ-point phonons, permittivity and Born charges with their ground state (16 atoms, 36 k-points, further k-points of its own for the field's response): 20 s on 16 vCPUs (AMD EPYC)."]}}